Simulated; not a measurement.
{"formula": "La3ScGa2", "space_group": "Ibam", "property": "orbital make-up of the electronic states", "method": {"name": "r²SCAN, with Löwdin's projections of the states", "program": "our DFT code", "known_error": "In our tests on 61 crystals, our DFT code and VASP agreed within 0.05 eV on a centre and 1 point on a share nine times in ten, but another choice of orbitals often changes a share by 10 to 60% of itself, and typically moves a centre by 0.1 eV, or by 0.3 for an early metal's d and 0.7 for a metal's p."}, "notes": ["Our DFT code projects the states on free atoms' orbitals, made orthogonal by Löwdin's method, and our own script averages over energy, so counts and shares are approximate.", "A shell's centre is the mean energy of the middle 80% of its filled states, over all its element's atoms, and its marks are the means around their 10% and 90% points. Its count includes its share of the bonds, so a formally empty shell has one too.", "Energies are from the Fermi level, and states are counted down to −12 eV, or −17 for La 5d, Sc 3d, Ga 4s and Ga 4p. A shell may have gaps between its marks, so its centre is a mean and needn't be a level. Weight in a distant band can pull a mark far out, and the centre too.", "Densities of states are of both spins, and are converged to about 5%, except beside narrow peaks and in dips. Those at the Fermi level are averaged over about 0.1 eV, so beside a steep edge they take in its tail.", "The rest of the states lies in shells that aren't named, such as most elements' outer s, or in no orbital, as between the atoms. Most metals' empty p shells aren't projected on, so their neighbours' counts and shares take in part of that weight.", "The d shells of La and Sc are wide enough to take in part of the neighbours' states, so their weight in the filled states and at the Fermi level can be too high.", "The f shell of La is empty in the free atom, so its count is mixed in from other states, and its weight in the filled states and at the Fermi level depends much on the projection."], "caution": "The crystal's structure or ground state is in some doubt; see the notes after the results.", "values": {"filled_shells": {"La 5d": {"electrons_per_atom": 2.2, "centre_eV": -1.36, "lower_mark_eV": -4.6, "upper_mark_eV": -0.3}, "La 4f": {"electrons_per_atom": 0.1, "centre_eV": -0.85, "lower_mark_eV": -2.9, "upper_mark_eV": -0.2}, "Sc 3d": {"electrons_per_atom": 1.7, "centre_eV": -1.09, "lower_mark_eV": -3.7, "upper_mark_eV": -0.2}, "Ga 4s": {"electrons_per_atom": 1.2, "centre_eV": -5.84, "lower_mark_eV": -6.3, "upper_mark_eV": -4.8}, "Ga 4p": {"electrons_per_atom": 2.3, "centre_eV": -1.25, "lower_mark_eV": -2.4, "upper_mark_eV": -0.4}}, "states_at_the_fermi_level_per_eV_per_atom": 0.64, "mean_states_per_eV_per_atom_in_ranges_from_the_fermi_level": {"−1.5 to 0 eV": 1.07, "−0.3 to 0 eV": 0.78, "0 to 0.3 eV": 0.8, "0 to 1.5 eV": 1.16}, "shares_at_the_fermi_level_percent": {"La 5d": 50, "Sc 3d": 18, "Ga 4p": 18, "La 4f": 6, "Ga 4s": 1, "the rest": 7}, "states_at_the_fermi_level_per_eV_per_atom_of_its_element": {"La 5d": 0.64, "La 4f": 0.078, "Sc 3d": 0.71, "Ga 4s": 0.019, "Ga 4p": 0.34}}, "structure": {"cell": {"a": 6.616, "b": 16.095, "c": 6.526}, "sites": [["La", "4a", 0, 0, 0.25], ["La", "8j", 0.2407, 0.3185, 0], ["Sc", "4b", 0.5, 0, 0.25], ["Ga", "8j", 0.2259, 0.6232, 0]], "relaxed_in": "r²SCAN", "starting_structure": "a calculated one from the Alexandria database"}, "ground_state": {"method": "r²SCAN", "program": "our DFT code", "energy_above_hull_meV_per_atom": 54, "magnetic_order": "ferromagnetic"}, "notes_on_the_results": {"notes": ["Within 1.5 eV of the Fermi level the density of states, per eV and atom and averaged over about 0.1 eV, is highest (1.61) at +0.70 eV. Within 1.5 eV of the Fermi level it is lowest (0.64) at the Fermi level.", "The remaining notes are on the crystal's structure and ground state.", "DFT often gives a metal weak moments that the real one lacks, so this one's may not be real."]}, "run_times": {"this_property": ["Our DFT code, r²SCAN single point with density of states, 2 runs (12 atoms, 6×6×6 k-mesh, 11×11×11 k-mesh for the density of states, spin-polarised): 2.4 to 3.2 min each on 16 vCPUs (AMD EPYC)."]}}